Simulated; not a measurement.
{"material": "amorphous SiO₂/largely crystalline HfO₂ with an oxide layer of 50% Ge and 50% Rb, at 3.6×10¹⁴ cations/cm²", "family": "thinner and thicker dipole layers between amorphous silica and largely crystalline hafnia", "design": {"dopant": "Rb", "codopant": "Ge", "share": 50, "cations": 4}, "added_cations_1e14_per_cm2": {"Ge": 1.81, "Rb": 1.81}, "method": "Learned potentials made this structure. NEP89 quenched the two films, and PET-MAD relaxed them, and then, with every mass set to 25 u, melted the middle of the stack at 5000 K, held it at 3200 K for 4.5 ps, cooled it to 1400 K in 9 ps and then to 100 K, and relaxed it. r²SCAN at 500 eV (PAW, Γ point, dipole correction) then relaxed it for up to 12 steps, towards 0.12 eV/Å. Atoms tagged 0 stayed where the potentials put them, and those tagged 2 moved as one body. The undoped stacks' and crystalline oxides' values were calculated beforehand in the DFT code, with the same PAW files. A threshold shift is the vacuum step of a blank, which is the same stack with a layer of HfO₂, less this stack's. The blank's layer has as many cations as this one. What HSE06 adds to the blank is taken from a blank with eight. No cell was tested for whether bonds still join the silica to the hafnia.", "check_against_measurements": "At this dose the method failed its check. With La, Al and Y, mean shifts from the blank were 0.165 V off, where predicting no shift gives 0.166, though the three came out in the measured order. From the stack with no layer, which wasn't the check's zero, they were 0.05 V off. The measured values were interpolated or scaled from other doses, and the other elements and quantities are unchecked at this one. No measured shift was compared for Ge. No measured shift was compared for Rb.", "limits": "There is no silicon channel, gate metal or fixed charge, and the layer was put at the interface by hand. The potentials have no explicit long-range electrostatics. PET-MAD's energies favour large dipoles more than r²SCAN's do, so it probably exaggerates differences between layers. The slab's free faces can set its gap. The melt's height is fixed by an assumed volume for each oxide, which the added thickness mostly repeats.", "note": "This is one small glass. Its step scatters from glass to glass by 0.6 to 1.2 V, depending on the layer, so only the mean of many is a prediction. A state's shares are as the DFT code divides it among the atoms, and another division would give other shares.", "zero_of_the_shifts": "The blank only adds HfO₂ to HfO₂, which should shift nothing, yet its vacuum step lies 0.21 ± 0.05 V from that of the stack with no layer, for an unknown cause. So the zero of these shifts is unsure by about that much, and those from the blank were mostly more negative than the measured ones.", "threshold_shift_of_all_cells_V": {"mean": -0.811, "standard_error": 0.086, "cells": 125, "mean_from_the_stack_with_no_layer": -0.596}, "r2SCAN": {"vacuum_step_hafnia_less_silica_eV": -0.648, "slab_gap_eV": 4.343, "highest_filled_state_shares": {"Si": 0.0, "O": 0.95, "Hf": 0.05, "Rb": 0.0, "Ge": 0.0}, "lowest_empty_state_shares": {"Si": 0.01, "O": 0.4, "Hf": 0.59, "Rb": 0.0, "Ge": 0.0}, "threshold_shift_V": -0.93, "largest_force_left_eV_per_angstrom": 1.156, "dopants": {"Ge": {"effective_coordination_number": 3.97, "oxygen_bond_angstrom": 1.74, "share_of_its_oxygens_on_Si": 0.38, "share_of_its_oxygens_on_Hf": 0.62}, "Rb": {"effective_coordination_number": 6.56, "oxygen_bond_angstrom": 2.823, "share_of_its_oxygens_on_Si": 0.67, "share_of_its_oxygens_on_Hf": 0.67}}, "Si_O_Si_bridges": 42, "oxygens_on_one_Si": 12, "O_O_bonds": 0}, "structure_from_the_learned_potentials": {"cell_angstrom": [10.5, 10.5, 28.0], "elements": "Si O O O O Si O Si O O O O O O O O Si O O O O Si Si O Si Si Si Si O O O O O O O O O Si O O O Si Si O O O Si O Si Si Si Si O O Si O O O O O O O Si Si O O Si Si O Si O O O O O O O Hf O O O O O O Hf Hf Hf Hf Hf Hf Hf O O Hf Hf Hf Hf Hf Hf Hf Hf Hf Hf O O O O O Hf O O O Hf O O Hf O O O O O O O O O O O O O Hf O O Hf O O O O O Hf O O O O O Rb O O O Ge O Rb Ge O", "tags": "000001100110010111111111100010001000000110111110011101001001010011111110221112121112121112222121111112212212211121221112221222122211222211122112111111111", "positions_angstrom": [[9.438, 1.567, 7.413], [3.667, 6.087, 7.572], [10.252, 8.343, 5.792], [7.912, 2.169, 7.566], [0.241, 3.894, 8.694], [10.467, 0.079, 12.743], [3.778, 4.589, 16.353], [0.986, 3.529, 7.32], [6.335, 0.138, 7.327], [8.21, 4.048, 9.746], [2.818, 4.29, 11.102], [3.45, 8.221, 9.096], [4.907, 9.695, 5.435], [1.258, 2.273, 10.8], [9.073, 8.654, 8.292], [9.862, 6.475, 13.058], [10.411, 7.819, 12.362], [5.37, 4.375, 10.857], [0.049, 4.69, 10.977], [3.774, 9.387, 12.833], [1.53, 10.416, 13.168], [6.486, 6.945, 10.748], [5.858, 1.601, 11.017], [9.762, 9.142, 13.096], [9.702, 4.738, 9.594], [6.342, 1.71, 7.682], [2.511, 9.424, 8.505], [1.383, 8.343, 5.996], [9.986, 1.441, 13.416], [2.467, 2.821, 7.443], [5.47, 8.047, 7.376], [5.261, 2.635, 6.866], [7.049, 2.654, 11.56], [9.355, 0.16, 6.632], [1.267, 4.969, 6.646], [10.402, 2.577, 6.557], [9.43, 6.233, 9.032], [3.481, 10.419, 5.847], [10.253, 1.352, 8.807], [1.839, 10.399, 9.601], [5.503, 6.575, 9.502], [2.72, 5.62, 6.326], [3.793, 5.33, 14.857], [9.72, 3.696, 14.721], [5.931, 1.712, 9.36], [5.645, 7.708, 11.865], [1.307, 3.76, 11.469], [7.583, 8.795, 6.047], [6.082, 9.27, 6.512], [4.18, 3.858, 11.85], [2.327, 9.014, 13.439], [9.113, 7.712, 9.582], [2.229, 6.995, 5.562], [10.25, 0.216, 11.146], [9.071, 9.065, 6.703], [2.196, 9.582, 5.277], [1.445, 2.205, 15.263], [1.453, 8.596, 7.602], [3.56, 4.339, 5.659], [7.646, 7.914, 10.217], [3.37, 10.364, 7.488], [10.188, 7.942, 10.76], [4.518, 7.212, 8.384], [3.714, 2.834, 6.346], [4.482, 2.224, 11.745], [7.293, 5.668, 11.448], [10.362, 2.181, 14.824], [7.016, 4.149, 10.865], [4.171, 4.365, 13.469], [0.676, 0.955, 10.062], [1.258, 3.91, 13.054], [3.457, 1.497, 5.416], [0.286, 9.826, 20.696], [3.791, 2.052, 20.905], [1.598, 6.062, 18.074], [9.059, 0.632, 18.632], [4.001, 2.004, 17.035], [7.289, 0.58, 22.285], [5.699, 8.506, 19.073], [7.285, 9.826, 20.698], [5.655, 3.301, 19.009], [8.956, 3.477, 19.148], [2.188, 3.67, 18.884], [5.537, 6.987, 22.716], [7.18, 4.968, 18.487], [3.789, 0.578, 22.284], [8.746, 2.304, 17.434], [7.236, 10.021, 18.562], [0.339, 5.248, 14.257], [2.038, 8.417, 21.181], [9.038, 3.17, 21.201], [9.036, 4.544, 22.67], [2.039, 1.73, 22.72], [8.903, 7.502, 17.168], [5.538, 8.417, 21.181], [0.255, 9.908, 18.614], [2.034, 2.423, 17.191], [3.982, 9.287, 18.496], [5.739, 8.038, 15.994], [3.632, 5.353, 18.269], [1.697, 7.419, 16.463], [7.287, 5.837, 22.295], [3.787, 5.837, 22.295], [4.869, 6.523, 14.861], [9.037, 6.986, 22.716], [5.536, 9.791, 22.648], [6.922, 1.255, 17.345], [2.035, 4.544, 22.67], [5.539, 3.169, 21.202], [3.649, 7.308, 17.353], [7.153, 6.547, 16.725], [7.494, 9.002, 16.839], [0.287, 5.836, 22.294], [2.227, 5.887, 14.865], [3.786, 4.577, 20.716], [0.288, 0.58, 22.284], [5.43, 5.83, 18.727], [5.274, 0.443, 18.987], [10.347, 6.45, 15.92], [0.287, 4.578, 20.714], [5.537, 4.545, 22.669], [7.288, 4.579, 20.715], [0.198, 8.696, 17.009], [0.288, 2.055, 20.905], [9.04, 9.789, 22.649], [2.036, 6.986, 22.714], [2.326, 8.649, 15.0], [3.788, 7.3, 20.899], [0.287, 7.3, 20.897], [9.038, 8.416, 21.181], [0.154, 3.377, 17.266], [1.552, 0.776, 18.037], [2.04, 3.169, 21.201], [9.039, 1.729, 22.723], [7.287, 7.3, 20.898], [7.29, 2.055, 20.906], [4.679, 9.576, 16.678], [9.059, 5.976, 18.493], [0.191, 4.744, 18.668], [5.541, 1.729, 22.723], [2.039, 9.792, 22.649], [2.028, 8.777, 19.04], [8.959, 8.607, 18.998], [3.783, 9.825, 20.696], [4.015, 1.239, 14.437], [7.461, 3.776, 16.964], [6.03, 0.113, 11.682], [9.539, 1.338, 15.917], [5.499, 9.22, 12.69], [1.535, 7.86, 12.594], [7.168, 4.798, 14.439], [5.407, 1.89, 18.019], [6.167, 9.044, 14.269]]}, "structure_after_r2SCAN": {"cell_angstrom": [10.5, 10.5, 28.0], "elements": "Si O O O O Si O Si O O O O O O O O Si O O O O Si Si O Si Si Si Si O O O O O O O O O Si O O O Si Si O O O Si O Si Si Si Si O O Si O O O O O O O Si Si O O Si Si O Si O O O O O O O Hf O O O O O O Hf Hf Hf Hf Hf Hf Hf O O Hf Hf Hf Hf Hf Hf Hf Hf Hf Hf O O O O O Hf O O O Hf O O Hf O O O O O O O O O O O O O Hf O O Hf O O O O O Hf O O O O O Rb O O O Ge O Rb Ge O", "tags": "000001100110010111111111100010001000000110111110011101001001010011111110221112121112121112222121111112212212211121221112221222122211222211122112111111111", "positions_angstrom": [[9.438, 1.567, 7.413], [3.667, 6.087, 7.572], [10.252, 8.343, 5.792], [7.912, 2.169, 7.566], [0.241, 3.894, 8.694], [10.456, -0.06, 12.651], [3.853, 4.842, 16.173], [0.986, 3.529, 7.32], [6.335, 0.138, 7.327], [8.185, 4.019, 9.619], [2.74, 4.254, 11.081], [3.45, 8.221, 9.096], [4.907, 9.695, 5.435], [1.148, 2.242, 10.871], [9.073, 8.654, 8.292], [9.945, 6.4, 13.296], [10.439, 7.662, 12.428], [5.352, 4.376, 10.73], [-0.032, 4.682, 10.971], [3.763, 9.349, 12.383], [1.549, 10.366, 12.909], [6.5, 6.919, 10.665], [5.845, 1.626, 10.933], [9.811, 9.025, 13.126], [9.674, 4.728, 9.564], [6.342, 1.71, 7.682], [2.511, 9.424, 8.505], [1.383, 8.343, 5.996], [9.998, 1.263, 13.413], [2.467, 2.821, 7.443], [5.47, 8.047, 7.376], [5.261, 2.635, 6.866], [7.035, 2.666, 11.483], [9.355, 0.16, 6.632], [1.267, 4.969, 6.646], [10.402, 2.577, 6.557], [9.43, 6.233, 9.032], [3.481, 10.419, 5.847], [10.253, 1.352, 8.807], [1.821, 10.396, 9.597], [5.519, 6.538, 9.437], [2.72, 5.62, 6.326], [3.866, 5.53, 14.644], [9.677, 3.453, 14.705], [5.905, 1.771, 9.299], [5.67, 7.609, 11.82], [1.222, 3.76, 11.483], [7.583, 8.795, 6.047], [6.082, 9.27, 6.512], [4.164, 3.886, 11.749], [2.397, 8.992, 13.151], [9.097, 7.701, 9.589], [2.229, 6.995, 5.562], [10.157, 0.122, 11.073], [9.071, 9.065, 6.703], [2.196, 9.582, 5.277], [1.682, 2.315, 14.95], [1.453, 8.596, 7.602], [3.56, 4.339, 5.659], [7.606, 7.949, 10.149], [3.37, 10.364, 7.488], [10.086, 7.815, 10.848], [4.518, 7.212, 8.384], [3.714, 2.834, 6.346], [4.474, 2.253, 11.641], [7.329, 5.636, 11.294], [10.617, 2.083, 14.658], [6.992, 4.127, 10.734], [4.235, 4.468, 13.319], [0.636, 0.926, 10.073], [1.115, 3.946, 13.057], [3.457, 1.497, 5.416], [0.457, 10.363, 20.1], [3.962, 2.589, 20.308], [2.024, 6.595, 18.033], [9.163, 1.295, 18.242], [4.292, 2.373, 16.381], [7.46, 1.117, 21.688], [5.826, 9.133, 18.491], [7.456, 10.362, 20.101], [5.701, 3.917, 18.377], [9.266, 4.034, 18.5], [2.352, 4.073, 18.458], [5.708, 7.523, 22.119], [7.37, 5.564, 17.983], [3.96, 1.115, 21.687], [8.972, 2.895, 16.867], [7.406, 10.607, 18.017], [0.453, 5.152, 14.54], [2.208, 8.954, 20.584], [9.209, 3.707, 20.604], [9.207, 5.081, 22.073], [2.21, 2.267, 22.124], [9.066, 8.065, 16.789], [5.709, 8.953, 20.584], [0.363, 10.659, 17.892], [2.417, 2.929, 16.764], [4.105, 10.012, 17.946], [5.78, 8.33, 15.795], [3.924, 5.752, 18.048], [1.904, 7.964, 16.435], [7.458, 6.373, 21.698], [3.958, 6.374, 21.698], [4.96, 6.7, 14.66], [9.208, 7.522, 22.119], [5.707, 10.328, 22.051], [7.184, 1.831, 16.721], [2.206, 5.081, 22.073], [5.71, 3.705, 20.605], [3.942, 7.803, 16.956], [7.367, 6.991, 16.336], [7.621, 9.474, 16.379], [0.458, 6.373, 21.697], [2.296, 5.985, 14.635], [3.957, 5.113, 20.119], [0.46, 1.117, 21.687], [5.68, 6.475, 18.348], [5.52, 1.098, 18.457], [10.653, 6.642, 16.114], [0.458, 5.115, 20.117], [5.708, 5.082, 22.072], [7.459, 5.115, 20.118], [0.28, 9.234, 16.432], [0.459, 2.592, 20.308], [9.212, 10.326, 22.052], [2.207, 7.523, 22.117], [2.558, 8.778, 14.718], [3.959, 7.837, 20.302], [0.458, 7.836, 20.3], [9.209, 8.952, 20.584], [0.59, 4.143, 16.557], [2.05, 1.28, 17.745], [2.211, 3.706, 20.604], [9.21, 2.265, 22.126], [7.458, 7.836, 20.301], [7.461, 2.591, 20.31], [4.854, 10.095, 16.172], [9.161, 6.611, 18.244], [0.359, 5.46, 18.065], [5.712, 2.266, 22.126], [2.21, 10.328, 22.052], [2.141, 9.239, 18.255], [9.151, 9.249, 18.451], [3.954, 10.362, 20.099], [4.066, 1.127, 14.108], [7.64, 4.327, 16.483], [6.026, 0.107, 11.46], [10.106, 1.368, 16.013], [5.488, 9.217, 12.448], [1.565, 7.785, 12.455], [7.291, 5.265, 14.052], [5.672, 2.471, 17.388], [6.19, 9.196, 14.001]]}, "run_times": ["melt and quench of 2 cells with the learned potential PET-MAD, 64 runs (153 atoms): 1,929 to 5,661 s each on 4 vCPUs (AMD EPYC, Intel Xeon).", "r²SCAN relaxation, 128 runs (153 atoms): 96 to 841 s each on 16 vCPUs (AMD EPYC, Intel Xeon).", "HSE06 single point, 4 runs (153 atoms): 446 to 728 s each on 16 vCPUs (AMD EPYC, Intel Xeon)."]}